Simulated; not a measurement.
{"formula": "SrInF5", "space_group": "C2/c", "property": "effective masses", "method": {"name": "r²SCAN without spin–orbit coupling or phonons, as the bare bands' conductivity masses, averaged over each edge's carriers at 300 K", "program": "The DFT code and BoltzTraP2 26.3.1", "known_error": "We have no test on bands as narrow as its holes', whose masses depend strongly on the functional, and whose real carriers often hop as small polarons, while in our tests the electrons' masses of 12 semiconductors were 8% off HSE06's."}, "notes": ["A carrier's mass is the harmonic mean over directions.", "The distance to the next band is the least at one k-point, among the states within 0.1 eV of the edge.", "Coordinates of k are in the reciprocal axes of the conventional cell.", "The remaining notes are on the crystal's structure and ground state.", "The gap of a halide in r²SCAN is typically 25 to 35% too narrow, by our tests."], "caution": "Some of these results are doubtful; see the notes after them.", "values": {"electron_mass_mₑ": 0.64, "electron_masses_by_direction_mₑ": {"along c": 0.62, "normal to the bc plane": 0.65, "along b": 0.66}, "electron_density_of_states_mass_mₑ": 0.63, "effective_density_of_conduction_states_at_300_K_per_cm3": 1.3e+19, "conduction_bottom_at": "Γ", "distance_to_the_next_conduction_band_eV": 2.23, "hole_mass_mₑ": 11, "hole_masses_by_direction_mₑ": {"at 7° from the normal to the bc plane": 5.7, "along b": 14, "at 7° from c": 47}, "hole_density_of_states_mass_mₑ": 13, "effective_density_of_valence_states_at_300_K_per_cm3": 1.1e+21, "valence_top_at": "Γ", "distance_to_the_next_valence_band_eV": 0.0}, "structure": {"cell": {"a": 9.679, "b": 6.948, "c": 8.185, "beta": 115.09}, "sites": [["Sr", "4e", 0, 0.4575, 0.25], ["In", "4a", 0, 0, 0], ["F", "4e", 0, 0.0839, 0.25], ["F", "8f", 0.0089, 0.2977, 0.9716], ["F", "8f", 0.2307, 0.0175, 0.6183]], "relaxed_in": "r²SCAN", "starting_structure": "a calculated one from the Alexandria database"}, "ground_state": {"method": "r²SCAN", "program": "dft", "energy_above_hull_meV_per_atom": 47, "magnetic_order": "none"}, "notes_on_the_results": {"notes": ["HSE06 puts the valence top at zone-boundary point k = (0.5, 0.5, 0), so the holes' masses may differ from these."]}, "run_times": {"this_property": ["r²SCAN single point with band energies, 5 runs (14 atoms, 45 k-points): from 7 s (bands at 72 k-points) to 22 s (bands at 320 k-points) on 16 vCPUs (AMD EPYC), summing to 79 s.", "BoltzTraP2, band interpolation and Boltzmann transport (14 atoms, 11 bands, 605 irreducible k-points): 12 s on 4 vCPUs (Intel Xeon).", "Together these used 22 vCPU-minutes."]}}